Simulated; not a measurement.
{"formula": "Tl2Mn(H2P2O7)2·2H2O", "space_group": "P-1", "property": "magnetic ordering temperature, exchange couplings and magnons", "method": {"name": "r²SCAN+U (U = 1.7 eV on Mn) fit to collinear orders' energies, with a classical Monte Carlo", "program": "The DFT code and UppASD 6.0.2", "known_error": "On oxides and fluorides with a U it was mostly too low, and came within a quarter of the measured ordering temperature for 7 of 9 in our first test but only 1 of 11 in a second, where it gave 0.1 to 2 times the measured one, and it was far too high for a ferromagnetic iodide."}, "notes": ["These values belong to the calculated collinear order, which may well not be the real one, and another order would have others.", "The couplings are from the energies of collinear orders, with the relaxed crystal held. 14 runs were made, in cells of up to 62 atoms. The k-meshes have 12 to 18 points.", "The model leaves out anisotropy, which can hold a collinear order against a small gain.", "The Curie–Weiss temperature is much rougher than an ordering temperature, and can have the wrong sign where couplings compete.", "A coupling's neighbours are the number of such pairs that an atom of its first site has, on average.", "With the same couplings, quantum spins S would have mean-field and Curie–Weiss temperatures (S + 1)/S times as large as these classical ones.", "With a U the couplings and magnons may still be too strong. Classical spins order too low, which can hide that in the temperature.", "The values leave out spin–orbit coupling.", "The remaining notes are on the crystal's structure and ground state.", "In our tests on oxides of divalent Mn or Ni, the gap in r²SCAN with a U was mostly too narrow, by up to 1.8 eV.", "With spin–orbit coupling a gap in r²SCAN+U is usually too narrow, so it needn't be nearer the real one than the gap without.", "r²SCAN+U can choose the wrong magnetic order, or give one to a crystal that really has none."], "caution": "Some of these results are doubtful; see the notes after them.", "values": {"curie_temperature_K": null, "mean_field_temperature_K": null, "curie_weiss_temperature_K": -0.28, "model_keeps_the_order": false, "magnon_bandwidth_meV": null, "mean_spins_with_what_they_induce_μB": {"Mn": 5.0}, "chief_couplings": [{"pair": "Mn–Mn", "distance_Å": 6.93, "neighbours": 2, "J_meV": -0.01}, {"pair": "Mn–Mn", "distance_Å": 7.54, "neighbours": 2, "J_meV": -0.01}, {"pair": "Mn–Mn", "distance_Å": 7.75, "neighbours": 2, "J_meV": -0.02}, {"pair": "Mn–Mn", "distance_Å": 8.71, "neighbours": 2, "J_meV": 0.0}]}, "structure": {"cell": {"a": 6.931, "b": 7.542, "c": 7.749, "alpha": 80.22, "beta": 72.51, "gamma": 84.37}, "sites": [["Tl", "2i", 0.3914, 0.7667, 0.2017], ["Mn", "1a", 0, 0, 0], ["H", "2i", 0.1104, 0.3254, 0.7804], ["H", "2i", 0.1249, 0.1936, 0.6383], ["H", "2i", 0.2376, 0.4542, 0.034], ["H", "2i", 0.4433, 0.2376, 0.4175], ["P", "2i", 0.1697, 0.2292, 0.2579], ["P", "2i", 0.2489, 0.6884, 0.7466], ["O", "2i", 0.0527, 0.2183, 0.7626], ["O", "2i", 0.0695, 0.7377, 0.6504], ["O", "2i", 0.2016, 0.1063, 0.1163], ["O", "2i", 0.2256, 0.4958, 0.8409], ["O", "2i", 0.2538, 0.1624, 0.4156], ["O", "2i", 0.2465, 0.8245, 0.8682], ["O", "2i", 0.2539, 0.4181, 0.1631], ["O", "2i", 0.4344, 0.7036, 0.5722]], "relaxed_in": "r²SCAN+U (U = 1.7 eV on Mn)", "starting_structure": "a calculated one from the Materials Project"}, "ground_state": {"method": "r²SCAN+U", "program": "dft", "energy_above_hull_meV_per_atom": 0, "magnetic_order": "ferromagnetic", "kind_of_order_is_decided_in_this_method": false}, "notes_on_the_results": {"notes": ["They are fitted to E = −Σ J e·e over pairs of unit vectors, so a positive J favours parallel spins. There are 4 couplings, out to 8.7 Å, which take in those of longer bonds. The fit misses the energies by 0.00 meV per spin, where those energies span 0.07 meV per spin. One of the orders lies 0.07 meV per spin below the calculated order.", "All of one atom's couplings add up to: Mn −0.07 meV.", "Cooled in UppASD, the model ends in another collinear order, 0.07 meV per spin below this order. In that state the Mn–Mn pairs at 6.93 Å that are parallel in this order have a mean cosine of −1.00, and the Mn–Mn pairs at 7.75 Å that are parallel in this order have a mean cosine of −1.00.", "In a classical Monte Carlo (UppASD) the cooled state orders at 0.16 K, against 0.25 K in mean field. Since that state isn't the collinear order that was calculated, neither of its temperatures is given as a value.", "The remaining notes are on the crystal's structure and ground state.", "The magnetic order is undecided, since the lowest states are too close to rank with confidence."]}, "run_times": {"this_property": ["r²SCAN+U single point, 14 runs (62 atoms, spin-polarised): from 12 s (12 k-points) to 24 s (18 k-points) on 16 vCPUs, summing to 4.2 min.", "UppASD, classical Heisenberg Monte Carlo temperature scan with the model's ground state (1 spin and 4 couplings per cell, supercells of some thousands of spins): 31 s on 16 vCPUs (AMD EPYC).", "Together these used 76 vCPU-minutes."]}}